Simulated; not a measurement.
{"formula": "InAl7N8", "space_group": "Cm", "property": "relaxed structure and formation energy", "method": {"name": "r²SCAN", "program": "dft", "known_error": "On compounds other than oxides and halides in our tests, it missed measured formation enthalpies by 0.06 eV per atom and volumes by 1.6% on average. Its competing phases and elements may have used one too. Put on one zero, their energies agreed within 0.13 meV per atom in nine of ten, but about one magnetic run in fifty ended in another state."}, "notes": ["A learned potential took the relaxation's first steps, and DFT finished it. No distortion of lower symmetry was looked for, except any that an order of spins or orbitals brings, so the crystal may be unstable against one.", "The hull is built from a list of measured and predicted phases of these elements, in the same method. Most of those were relaxed by a learned potential and then loosely by DFT, which in a few left the potential's cell as it was.", "A label such as Al1 counts that element's sites, in the structure's order.", "The formation energy is relative to tetragonal In, fcc Al and N₂ molecules.", "Our list of phases has no other structure of this formula, so none was compared.", "The gap in r²SCAN is typically 20 to 30% too narrow, by our tests."], "caution": "Some of these results are doubtful; see the notes after them.", "values": {"formation_energy_eV_per_atom": -1.394, "energy_above_hull_meV_per_atom": 46, "cohesive_energy_eV_per_atom": 5.51, "band_gap_eV": 3.78, "density_g_per_cm3": 3.92, "volume_Å3_per_atom": 10.99, "magnetic_order": "none", "dimensions_of_bonding": 3, "is_polar": true, "nearest_neighbours_Å": {"Al–N": 1.86, "In–N": 2.08}, "neighbours": {"In": "4 N (3 at 2.08 and 1 at 2.11 Å) [InN₄ tetrahedron]", "Al1, Al2, Al3, Al4 and Al5": "4 N at 1.86 to 1.95 Å [AlN₄ tetrahedron, angles 101 to 114°]", "N1, N4 and N5": "3 Al at 1.86 to 1.89 Å and 1 In at 2.08 to 2.11 Å", "N2, N3 and N6": "4 Al at 1.92 to 1.95 Å"}, "shortest_distances_of_other_pairs_Å": {"Al–Al": 3.09, "In–Al": 3.13}, "lowest_mixture_of_other_formulas": [{"formula": "AlN", "space_group": "P6_3mc", "share_of_atoms": 0.875, "formation_energy_eV_per_atom": -1.631, "structure_is_from": "the Materials Project"}, {"formula": "InN", "space_group": "P6_3mc", "share_of_atoms": 0.125, "formation_energy_eV_per_atom": -0.1, "structure_is_from": "the Materials Project"}], "energy_above_that_mixture_meV_per_atom": 46}, "structure": {"cell": {"a": 10.17, "b": 6.314, "c": 7.463, "beta": 132.77}, "sites": [["In", "2a", 0, 0, 0], ["Al", "2a", 0.0872, 0, 0.6678], ["Al", "2a", 0.5007, 0, 0.0077], ["Al", "2a", 0.5767, 0, 0.6676], ["Al", "4b", 0.2497, 0.2528, 0.5039], ["Al", "4b", 0.3372, 0.2498, 0.1753], ["N", "2a", 0.2086, 0, 0.0022], ["N", "2a", 0.277, 0, 0.6696], ["N", "2a", 0.6919, 0, 0.0059], ["N", "2a", 0.7505, 0, 0.6437], ["N", "4b", 0.0273, 0.2674, 0.1858], ["N", "4b", 0.4389, 0.2528, 0.5055]], "relaxed_in": "r²SCAN", "before_relaxation": {"source": "an ordered model of a disordered alloy, made by putting other elements into a structure from the Materials Project or the Crystallography Open Database and relaxing it with the learned potential PET-OMat", "space_group": "Cm", "cell": {"a": 10.231, "b": 6.364, "c": 7.519, "beta": 132.73}, "sites": [["In", "2a", 0, 0, 0], ["Al", "2a", 0.0877, 0, 0.6671], ["Al", "2a", 0.5014, 0, 0.0069], ["Al", "2a", 0.5774, 0, 0.6672], ["Al", "4b", 0.2503, 0.2528, 0.5034], ["Al", "4b", 0.3375, 0.2496, 0.1745], ["N", "2a", 0.2088, 0, 0.001], ["N", "2a", 0.2779, 0, 0.669], ["N", "2a", 0.6925, 0, 0.0052], ["N", "2a", 0.751, 0, 0.6429], ["N", "4b", 0.028, 0.268, 0.1855], ["N", "4b", 0.4396, 0.2528, 0.5049]]}}, "notes_on_the_results": {"notes": ["Through its 4 N, In shares corners with 12 Al. Through their 4 N, Al1 and Al3 each share corners with 1 In and 11 Al (Al–N–Al 107 to 116°). Through their 4 N, Al2, Al4 and Al5 each share corners with 2 In and 10 Al (Al–N–Al 107 to 116°).", "No moments survive from a start with parallel spins.", "Whether the band gap is direct is left open, since the calculated cell is nearly 4 copies of a smaller one, whose bands it folds together."]}, "run_times": {"relaxation_and_ground_state": ["The learned potential PET-MAD, first guess at the structure, which DFT may not use (16 atoms): 10 s on 4 vCPUs (Intel Xeon).", "r²SCAN single point, 2 runs (16 atoms): 10 s (63 k-points, spin-polarised) and 14 s (245 k-points) on 4 vCPUs.", "r²SCAN relaxation (16 atoms, 63 k-points, 5 steps): 16 s on 4 vCPUs (Intel Xeon Platinum 8488C).", "r²SCAN single point with band energies, 2 runs (16 atoms, 63 k-points): 15 s (bands at 5 k-points) and 16 s (bands at 115 k-points) on 4 vCPUs.", "Together these used 5.4 vCPU-minutes."]}}